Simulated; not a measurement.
{"formula": "GdIr2", "space_group": "Fd-3m", "property": "relaxed structure and ground state", "method": {"name": "B3LYP", "program": "dft", "in_general": "The crystal is relaxed with density functional theory in a plane-wave PAW code, using B3LYP, a hybrid functional that was fitted to molecules, with a fifth of exact exchange, with spin. DFT starts from a learned potential's guess (PET-MAD or PET-OMat) where that lies near the starting structure, and from the starting structure too where the guess goes far. A few collinear magnetic orders are tried wherever a moment survives, and the relaxation keeps the starting symmetry unless such an order lowers it. All this is at 0 K, for perfectly ordered crystals, without zero-point energy, spin–orbit coupling, a Hubbard U or long-range dispersion forces. Here r²SCAN relaxes each crystal first and searches its magnetic orders. B3LYP then relaxes it again on a coarser k-mesh, and its energy is corrected to the usual mesh by the change that r²SCAN shows between the two. In HSE06, where we tested it, that leaves an error of about 2 meV per atom in an insulator, and up to 20 in a metal. Where both functionals give a crystal no moments and a gap of over 0.15 eV, and r²SCAN shows that the coarser mesh displaces its structure, that is corrected in the same way."}, "notes": ["B3LYP began from r²SCAN's result, and ran on a coarser k-mesh. Its energy is corrected to the usual mesh by the change that r²SCAN shows between the two, which in a metal leaves it uncertain by 5 to 20 meV per atom."], "values": {"volume_Å3_per_atom": 18.72, "density_g_per_cm3": 16.01, "formation_energy_eV_per_atom": -0.945, "band_gap_eV": 0.0, "magnetic_order": "ferromagnetic", "net_spin_moment_μB_per_formula_unit": 7.04, "largest_atomic_spin_moment_μB": 7.11}, "structure": {"origin_choice": 2, "cell": {"a": 7.659}, "sites": [["Gd", "8a", 0.125, 0.125, 0.125], ["Ir", "16d", 0.5, 0.5, 0.5]], "relaxed_in": "B3LYP", "starting_structure": "a measured one from the Crystallography Open Database", "before_relaxation": {"space_group": "Fd-3m", "origin_choice": 2, "cell": {"a": 7.55}, "sites": [["Gd", "8a", 0.125, 0.125, 0.125], ["Ir", "16d", 0.5, 0.5, 0.5]]}}, "measured": ["Measured at an unlisted temperature: a = 7.550 Å (Compton and Matthias, Acta Crystallographica 12, 651, 1959; COD 2310173). The relaxed volume is 4.4% larger."], "notes_on_the_results": {"notes": ["Relaxed GdIr₂: space group Fd-3m, 6 atoms in the primitive cell, 18.72 Å³ per atom, 16.01 g/cm³", "Neighbours: Gd has 12 Ir at 3.18 Å and 4 Gd at 3.32 Å. Ir has 6 Ir at 2.71 Å and 6 Gd at 3.18 Å [icosahedron].", "Formation energy: −0.945 eV per atom, from ferromagnetic hcp Gd (space group P6_3/mmc) and fcc Ir (space group Fm-3m).", "Magnetism: undecided, since B3LYP can't rank its best parallel and opposed orders. The results here are for the one that is ferromagnetic, with a net moment of 7.04 μB per formula unit (μ₀M = 1.460 T). The moments within atomic spheres, whose radii are about 0.4 of each atom's shortest bond and so grow with it, are Gd 7.11, Ir −0.11 μB. r²SCAN searched the magnetic orders from six collinear starts, and its best with opposed spins was then relaxed in B3LYP too. In B3LYP that lies 12.4 meV per Gd above parallel spins, give or take 60 on these k-meshes, which is too little to rank them. In r²SCAN itself, the best order with opposed spins lies 18.3 meV per Gd above parallel spins.", "r²SCAN had relaxed the crystal to 18.04 Å³ per atom.", "Band gap (B3LYP): none, so it is a metal."]}, "run_times": {"this_calculation": ["r²SCAN single point, 12 runs (spin-polarised): from 5 s (6 atoms, 128 k-points) to 47 s (12 atoms, 256 k-points, light settings) on 4 vCPUs (AMD EPYC), summing to 4.0 min.", "r²SCAN single point, 4 runs (spin-polarised): from 13 s (12 atoms, 216 k-points, light settings) to 85 s (24 atoms, 108 k-points, light settings) on 16 vCPUs, summing to 2.1 min.", "r²SCAN relaxation (6 atoms, 7×7×7 k-mesh, spin-polarised, 4 steps): 15 s on 4 vCPUs (AMD EPYC).", "B3LYP single point, 4 runs (spin-polarised): from 36 s (6 atoms, 128 k-points) to 3.2 min (12 atoms, 64 k-points) on 16 vCPUs (AMD EPYC), summing to 7.2 min.", "PBEsol+U single point, 4 runs (spin-polarised): from 5 s (6 atoms, 3×3×3 k-mesh) to 11 s (12 atoms, 16 k-points) on 4 vCPUs, summing to 32 s.", "PBEsol+U search for the lowest filling of the orbitals, 2 runs (spin-polarised, light settings): 3 s (6 atoms, 3×3×3 k-mesh) and 19 s (12 atoms, 16 k-points) on 4 vCPUs.", "B3LYP relaxation, 2 runs (spin-polarised, 5 steps): 2.0 min (6 atoms, 128 k-points) and 13 min (12 atoms, 64 k-points) on 16 vCPUs (Intel Xeon).", "Together these used 6.9 vCPU-hours."]}}